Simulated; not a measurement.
{"formula": "LaCu3Mn4O12", "space_group": "Im-3", "property": "magnetic moments under pressure", "method": {"name": "r²SCAN+U (U = 1.7 eV on Mn), from cells of slightly less and more volume with the shape and atoms relaxed, at 0 K", "program": "dft", "known_error": "In our tests of r²SCAN on three strongly magnetic metals, the net moment's fall with pressure was within 12% of the measured one in two of them, but three times too small in YFe₂, and in 29 crystals whose d ln m/d ln V was 1 or more, another meta-GGA found no magnetic order in half, and typically differed by a factor of two in the rest."}, "notes": ["The remaining notes are on the crystal's structure and ground state.", "r²SCAN binds monovalent Cu in oxides too weakly against divalent Cu and the metal, by about 0.1 eV for each Cu atom in our test against measurement. So it makes Cu₂O unstable against CuO and Cu, though the real one is stable.", "r²SCAN+U can choose the wrong magnetic order, or give one to a crystal that really has none."], "caution": "The crystal's structure or ground state is in some doubt; see the notes after the results.", "structure": {"cell": {"a": 7.319}, "sites": [["La", "2a", 0, 0, 0], ["Cu", "6b", 0, 0.5, 0.5], ["Mn", "8c", 0.25, 0.25, 0.25], ["O", "24g", 0, 0.181, 0.3027]], "relaxed_in": "r²SCAN+U (U = 1.7 eV on Mn)", "starting_structure": "a calculated one from the Alexandria database"}, "values": {"log_moment_slope_with_log_volume": 0.79, "hydrostatic_bulk_modulus_GPa": 211}, "ground_state": {"method": "r²SCAN+U", "program": "dft", "energy_above_hull_meV_per_atom": 5, "magnetic_order": "ferrimagnetic"}, "notes_on_the_results": {"notes": ["With 2% less and more volume (steps of 0.02 in ln V), and the shape and atoms relaxed, in the same magnetic order, the pressure changes by +4.42 and −4.00 GPa, which is a bulk modulus of 211 GPa.", "The integral of the spin density's size, which is 0.86 μB per atom, changes by −1.52% when squeezed and by +1.63% when stretched, so d ln m/d ln V is 0.79. The net moment doesn't change.", "The remaining notes are on the crystal's structure and ground state.", "The crystal comes out as a metal with its U, which suits insulators: a U favours moments, and an order of charges or orbitals that would open a gap can be missed."]}, "run_times": {"this_property": ["r²SCAN+U relaxation in a fixed cell, 3 runs (20 atoms, 8×8×8 k-mesh, spin-polarised, 3 steps): 23 to 27 s each on 16 vCPUs, summing to 75 s."]}}